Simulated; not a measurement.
{"formula": "SnSe", "space_group": "Cmcm", "property": "spin–orbit splittings at the band edges", "method": {"name": "r²SCAN with spin–orbit coupling", "program": "dft", "known_error": "In our tests on 11 semiconductors with no atom heavier than tellurium, r²SCAN's split-off energies were typically 5% under the measured ones (in Carrier and Wei, arXiv:cond-mat/0403409), while its gaps are usually too narrow, and its spin splittings have had only one test against measurement (Sakano et al., arXiv:1205.3005)."}, "notes": ["The bands, and so the gap, were made self-consistent with spin–orbit coupling, with no atom moved.", "The crystal has an inversion, which with time reversal keeps every level twofold, so no band's spins are split.", "Coordinates of k are in the reciprocal axes of the conventional cell.", "The remaining notes are on the crystal's structure and ground state.", "A real form can lie above another if it is made at high pressure or temperature. DFT can also misrank two forms, as r²SCAN puts rutile above anatase, and hcp Co above bcc."], "caution": "The crystal's structure or ground state is in some doubt; see the notes after the results.", "values": {"r²SCAN_gap_without_the_coupling_eV": 0.31, "r²SCAN_gap_with_the_coupling_eV": 0.29, "valence_top_at": "near k = (0, 1, 0.33)", "conduction_bottom_at": "zone-boundary point k = (0, 1, 0)", "valence_spin_splitting_meV": 0, "valence_spin_splitting_coefficient_α_eV_Å": 0, "conduction_spin_splitting_meV": 0, "conduction_spin_splitting_coefficient_α_eV_Å": 0}, "measured": ["Measured on SnSe (orthorhombic (GeS-type, Pnma)): band gap 0.99 eV (single crystal, 20 K, x-polarised optical absorption).", "Measured on SnSe (orthorhombic alpha-SnSe, Pnma): band gap 0.96 eV (single crystal, 300 K).", "Measured on SnSe (orthorhombic distorted rocksalt): band gap 0.9 eV."], "structure": {"cell": {"a": 4.249, "b": 11.787, "c": 4.224}, "sites": [["Sn", "4c", 0, 0.1252, 0.25], ["Se", "4c", 0, 0.3547, 0.25]], "relaxed_in": "r²SCAN+rVV10", "starting_structure": "a calculated one from the Materials Project"}, "ground_state": {"method": "r²SCAN+rVV10", "program": "dft", "energy_above_hull_meV_per_atom": 20, "magnetic_order": "none"}, "notes_on_the_results": {"notes": ["Without the coupling, neither edge is a threefold level that lies clear of the other bands, so no split-off energy is given.", "The remaining notes are on the crystal's structure and ground state.", "The crystal lies 20 meV per atom above another structure of this formula, one from the Materials Project in space group Pnma.", "In r²SCAN+rVV10, a gap as narrow as this crystal's is often half the real one, or less."]}, "run_times": {"this_property": ["r²SCAN single point, 2 runs (4 atoms): 10 s (120 k-points) and 17 s (420 k-points) on 4 vCPUs (Intel Xeon).", "r²SCAN single point with band energies, 3 runs (4 atoms, 216 k-points): from 5 s (bands at 24 k-points) to 21 s (bands at 55 k-points) on 4 vCPUs, summing to 36 s.", "r²SCAN+SOC single point with band energies (4 atoms, 160 k-points, with a search for the band edges): 26 s on 16 vCPUs (AMD EPYC).", "Together these used 11 vCPU-minutes."]}}